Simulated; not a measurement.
{"property": "XPS core-level shifts at a defect", "host": "germanium", "formula": "Ge", "space_group": "Fd-3m", "defect": "As on a site of Ge next to Sb on a site of Ge", "symbol": "As_Ge–Sb_Ge(0)", "charge": 0, "series": ["Core-level shifts of As in germanium", "Core-level shifts of Sb in germanium", "Core-level shifts of the host's atoms around a guest on a site of Ge next to Sb on a site of Ge in germanium"], "method": "Every value is calculated by DFT, and not measured, in the plane-wave PAW program VASP 6.6.1. The cell has 216 sites, on the measured lattice (at 298 K, doi:10.1107/S0021889875010965), with one mean-value k-point, a cutoff of 410 eV, a finer grid for the density than usual and the PAW files As_GW, Ge_GW and Sb_d_GW. The Ge that gets a hole has Ge_d_GW instead, whose d shell is in the valence, both with the hole and without, but not in the relaxation or the table of atoms. The start is the lowest state of this charge in an earlier search of many sites, shapes and spins, in r²SCAN and HSE06. Its relaxation is in the meta-GGA r²SCAN, as a closed shell. That state's bonds, charges and core levels are used to choose at most three atoms, within 5.5 Å of the defect. On that structure, r²SCAN, the screened hybrid HSE06 and the GGA PBEsol give each one's binding energy as the difference of two total energies (ΔSCF), without and with a whole core hole. Its electron leaves the cell, the valence electrons relax, and the atoms and the other core electrons are held. The hole has no spin, and there is no spin–orbit coupling. Such an energy holds a constant of the PAW file, so only its shift is given, from a reference in the same supercell. Our own code aligns each cell with the perfect one by its far atoms' core levels, and takes out the potential of a charged defect's images, as Kumagai and Oba's point charges (Phys. Rev. B 89, 195205) in the crystal's calculated static permittivity. Bader charges are from critic2, with the smooth valence density summed in the whole density's basins, so they can differ from all-electron ones. The warm-ups start from neutral atoms' density, which in a charged cell draws a harmless warning from VASP's mixer (BRMIX).", "definitions": "A positive shift is to a higher binding energy. It's that between two peaks of one sample, with one Fermi level, in the limit of few defects. A defect that moves the Fermi level also moves all the peaks together, which isn't counted. A charged defect's own potential is counted, with no screening by free carriers or by a nearby defect of the other sign. The initial-state part is from the Kohn–Sham core level in the ground state, and the screening part is the rest, which is negative where the electrons screen the hole better than at the reference. The final state is the one that an SCF with a closed shell reached, and there are no satellites, widths or intensities. Few atoms lie beside a dilute defect, so a shift doesn't show that its peak could be seen. A small v is a vacancy.", "lab_check": "This method missed its lab check, whose mark was a mean miss of 25%. On 36 shifts of a host's atom with one or two known bonds changed, r²SCAN's mean miss was 0.63 eV, or 56% of the measured shifts' mean size (59% in HSE06 and 52% in PBEsol). Of the 34 that were measured at 0.3 eV or more, it gave 33 the right sign and 1 almost no shift, but it gave the smaller shift of Si–H in silicon the wrong sign. All are lines of O, C, Si, Ge or As, so no metal's line was checked, and none was measured at a lone defect in a bulk crystal. They are of the same bond at a surface, at an interface or in a film, where its strain, screening and charge differ. Our shift was too large in 13 of the 14 where our defect was charged (mostly O–H), and too small in 15 of the 22 where it was neutral. On 6 shifts between two forms of a guest, mostly in heavily doped or implanted samples, r²SCAN's mean miss was 2.55 eV (89%), with every sign right. Most of that miss is from two shifts in SiO₂ between forms of opposite charge, which it made about 2.5 times too large.", "known_error": "In our tests in r²SCAN, a cell about twice as large moved 35 shifts at 16 charged defects by a mean 0.02 eV (1.5% of their mean size) and at most 0.08, and 12 shifts at 6 neutral ones by a mean 0.04 eV (6%) and at most 0.15, at a deep defect in silicon. A cutoff of 600 eV with harder PAW files for the light elements moved 20 shifts by a mean 0.01 eV (0.7%). Like atoms' core levels in the perfect cells differ by up to 0.04 eV, and mostly by under 0.01, so a shift of under 0.1 eV means little. Searching 61 defects again, with three times the random moves, found a lower state at 7 of their 183 stable charges (4%).", "notes": ["With one k-point, atoms that should be alike beside a deep defect in silicon can differ in their places and shifts, and the most shifted of them is the one given. This host's narrow gap probably gives it the same error.", "This PAW file for As freezes the shallow 3d shell that holds the hole, which can put its shifts off, above all beside O or F. "], "lines": [{"line": "As 3d", "atom": "As1", "which": "the defect's own As", "neighbours_in_r²SCAN": "5 Ge at 2.43 to 3.14 Å", "Bader_charge_in_r²SCAN_e": -0.4, "against": "the line of As_Ge(+1) in the same crystal", "note": "With the hole in the reference the lowest empty level lies only 0.17 eV in PBEsol above the highest filled one, at this k-point. So some charge may have fallen towards that hole, or another final state may lie close by, and this shift is less sure.", "shift_eV": {"r²SCAN": -1.24, "HSE06": -1.25, "PBEsol": -1.09}, "agreement_between_methods": "The three methods agree on the sign. They span 0.16 eV, or 13% of their mean size.", "parts_in_r²SCAN_eV": {"initial_state": -1.17, "screening": -0.07}, "alignment_and_images_included_in_r²SCAN_eV": -0.13, "reference_sites_in_r²SCAN": [{"neighbours": "4 Ge at 2.49 to 2.50 Å", "Bader_charge_e": -0.42}]}, {"line": "Sb 3d", "atom": "Sb2", "which": "the defect's own Sb", "neighbours_in_r²SCAN": "3 Ge at 2.62 to 2.63 Å", "Bader_charge_in_r²SCAN_e": 0.05, "against": "the line of Sb_Ge(+1) in the same crystal", "shift_eV": {"r²SCAN": -0.93, "HSE06": -0.93, "PBEsol": -0.83}, "agreement_between_methods": "The three methods agree on the sign. They span 0.10 eV, or 11% of their mean size.", "parts_in_r²SCAN_eV": {"initial_state": -0.97, "screening": 0.04}, "alignment_and_images_included_in_r²SCAN_eV": -0.15, "reference_sites_in_r²SCAN": [{"neighbours": "4 Ge at 2.62 to 2.63 Å", "Bader_charge_e": -0.01}]}, {"line": "Ge 2p", "atom": "Ge5", "which": "the Ge whose bonds the defect changes most, or one of several such, which is on or near a site of its own, 2.4 Å from the nearest part of the defect", "neighbours_in_r²SCAN": "1 As at 2.43 Å and 3 Ge at 2.45 to 2.46 Å", "Bader_charge_in_r²SCAN_e": 0.09, "against": "the line of Ge in the perfect crystal", "shift_eV": {"r²SCAN": 0.03, "HSE06": 0.04, "PBEsol": 0.03}, "agreement_between_methods": "The three methods agree that it's within 0.1 eV of zero. They span 0.01 eV.", "parts_in_r²SCAN_eV": {"initial_state": 0.08, "screening": -0.05}, "alignment_and_images_included_in_r²SCAN_eV": 0.03, "reference_sites_in_r²SCAN": [{"neighbours": "4 Ge at 2.45 Å", "Bader_charge_e": 0.0}]}], "structure_in_r²SCAN": {"shape": "One As lies between the sites, with 5 Ge at 2.43 to 3.14 Å. One Sb lies on a 4-fold site of Ge, with 3 Ge at 2.62 to 2.63 Å. A 4-fold site of Ge is empty, 1.27 Å from the As and 2.16 Å from the Sb. Those two atoms are 3.43 Å apart.", "largest_force_eV_per_Å": 0.03, "triplet_above_the_closed_shell_at_this_structure_and_k_point_eV": 0.69, "nearest_and_most_shifted_atoms": {"columns": "atom, x, y and z (Å from the defect's middle), Bader charge (e), and initial-state shift (eV; As 3d, Ge 2p and Sb 3d) from its own site in the perfect crystal, or for one of the defect's own atoms from its reference. The initial-state shifts of Ge are rough here, with the d shell frozen, which has moved them by up to 0.6 eV, or more than their size", "rows": ["As1 0.909 -0.901 0.901 -0.40 -1.17", "Sb2 -1.083 1.072 -1.072 +0.05 -0.97", "Ge3 1.653 1.287 1.653 +0.09 +0.06", "Ge4 1.653 -1.652 -1.287 +0.09 +0.06", "Ge5 -1.284 -1.644 1.644 +0.09 +0.07", "Ge6 -2.711 -0.166 -2.715 -0.03 +0.02", "Ge7 -2.711 2.715 0.167 -0.03 +0.02", "Ge8 0.168 2.709 -2.708 -0.03 +0.03", "Ge9 3.058 -3.058 0.154 +0.03 -0.12", "Ge10 3.058 -0.153 3.059 +0.03 -0.12", "Ge11 0.152 -3.055 3.056 +0.03 -0.11", "Ge12 4.411 -1.594 1.594 +0.01 -0.01", "Ge13 1.593 -4.414 1.597 +0.01 -0.02", "Ge14 1.593 -1.596 4.414 +0.01 -0.02", "Ge15 -2.662 -2.994 0.141 +0.01 +0.07", "Ge16 -2.662 -0.140 2.995 +0.01 +0.07", "Ge17 0.144 -2.993 -2.669 +0.00 +0.07", "Ge18 4.467 -4.469 -1.242 -0.02 -0.14", "Ge19 4.467 1.242 4.470 -0.02 -0.14", "Ge20 -1.243 -4.465 4.465 -0.01 -0.14"]}, "references": {"As_Ge(+1)": "One As lies on a 4-fold site of Ge, with 4 Ge at 2.49 to 2.50 Å.", "Sb_Ge(+1)": "One Sb lies on a 4-fold site of Ge, with 4 Ge at 2.62 to 2.63 Å."}, "primitive_cell_Å": ["0.0000 2.8289 -2.8289", "-2.8285 -2.8288 0.0000", "0.0000 2.8289 2.8289"], "supercell_matrix": [[3, 6, 3], [3, 0, 3], [3, 0, -3]], "nearest_image_Å": 17}, "run_times": ["r²SCAN relaxation in VASP, with core levels and a triplet's single point, 3 runs (216 atoms): 1,334 to 1,957 s each on 16 vCPUs (AMD EPYC, Intel Xeon).", "r²SCAN relaxation of the perfect cell in VASP, with core levels (216 atoms): 403 s on 16 vCPUs (AMD EPYC).", "r²SCAN single point in VASP, and its Bader charges in critic2, 4 runs (216 atoms): 732 to 933 s each on 16 vCPUs (AMD EPYC, Intel Xeon).", "r²SCAN single points without a core hole and with each, in VASP, from a semilocal warm-up, 5 runs (216 atoms): 803 to 1,907 s each on 16 vCPUs (AMD EPYC, Intel Xeon).", "HSE06 single point without a core hole, in VASP, from a semilocal warm-up, 6 runs (216 atoms): 1,335 to 4,045 s each on 16 vCPUs (AMD EPYC, Intel Xeon).", "HSE06 single point with a core hole, in VASP, from a semilocal warm-up, 6 runs (216 atoms): 1,995 to 3,872 s each on 16 vCPUs (AMD EPYC).", "PBEsol single points without a core hole and with each, in VASP, from a semilocal warm-up, 5 runs (216 atoms): 379 to 922 s each on 16 vCPUs (AMD EPYC).", "PBEsol single point without a core hole, in VASP, from a semilocal warm-up (216 atoms): 180 s on 16 vCPUs (AMD EPYC)."]}